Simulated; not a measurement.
{"formula": "Ag5VS4F2", "space_group": "Amm2", "property": "band gap", "method": {"name": "HSE06, without phonons or spin–orbit coupling, but for the values that name the coupling", "program": "dft", "known_error": "In our tests on nine compounds of Cu with an early transition metal, HSE06 was usually too wide, by 0.3 eV on average, and in two such oxides of Ag it was within 0.25."}, "notes": ["HSE06's band edges were sought on its k-mesh, at points where the ground state's bands lie at or near their edges, and where its own levels pointed to a narrower gap. So a place that symmetry doesn't fix is usually taken from those bands, and is only rough.", "Coordinates of k are in the reciprocal axes of the conventional cell."], "values": {"band_gap_eV": 1.11, "gap_type": "indirect", "valence_top_at": "near k = (0, 0.89, 0.33)", "conduction_bottom_at": "zone-boundary point k = (0.5, 1, 0)", "least_direct_gap_eV": 1.35, "least_direct_gap_at": "zone-boundary point k = (0, 1, 0)", "band_gap_with_spin_orbit_eV": 1.09}, "structure": {"cell": {"a": 6.913, "b": 11.184, "c": 5.92}, "sites": [["Ag", "2a", 0, 0, 0], ["Ag", "8f", 0.2535, 0.1921, 0.4691], ["V", "2b", 0.5, 0, 0.9067], ["S", "4c", 0.2475, 0, 0.6884], ["S", "4e", 0.5, 0.1558, 0.125], ["F", "4d", 0, 0.186, 0.1928]], "relaxed_in": "r²SCAN", "starting_structure": "a calculated one, made by putting other elements into a structure from the Materials Project or the Crystallography Open Database and relaxing it with the learned potential PET-OMat"}, "ground_state": {"method": "r²SCAN", "program": "dft", "energy_above_hull_meV_per_atom": 197, "band_gap_eV": 0.45, "magnetic_order": "none"}, "notes_on_the_results": {"notes": ["The gap with spin–orbit coupling is HSE06's, less the 0.02 eV that the coupling takes from the gap in r²SCAN on this structure."]}, "run_times": {"this_property": ["HSE06 single point with band energies (12 atoms, 90 k-points, bands at 7 k-points): 55 s on 16 vCPUs (AMD EPYC).", "r²SCAN+SOC single point with band energies (12 atoms, 72 k-points, with a search for the band edges over many further k-points): 39 s on 16 vCPUs (AMD EPYC).", "Together these used 25 vCPU-minutes.", "Of these, the runs added for a study of the band edges with spin–orbit coupling (methods run: r²SCAN+SOC) used 10 vCPU-minutes.", "A calculation may also rest on runs that weren't added for it."]}}